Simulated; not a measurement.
{"formula": "Li2CoSnS4", "space_group": "Pc", "property": "infrared spectrum", "method": {"name": "r²SCAN, from the harmonic vibrations at Γ and the Born charges, with those charges from Berry phases, and with the electronic permittivity in PBEsol+U (U = 3.32 eV on Co)", "program": "dft", "known_error": "In our tests of r²SCAN on 200 measured infrared and Raman lines of 41 crystals, half of the frequencies were within 1.6% and nine in ten within 7%, soft ones worst, but no intensity was compared with a measurement; none of those tests was on a magnet."}, "notes": ["By symmetry, the optical modes are 22A′ + 23A″, seen in both Raman and infrared spectra.", "Only a few kinds of bond are examined in naming a mode's motion, so it may also stretch others.", "The magnetic order has less symmetry than the atoms, and the modes are averaged over its domains, so any splitting that it causes is left out.", "The lines are at their harmonic, transverse frequencies. Stability away from Γ wasn't calculated. Intensities are areas, averaged over directions and for a mole of the formula as it's written. A relative one has the largest as 100. Brackets give the direction of the field that is absorbed. Only the main shares of the kinetic energy are given.", "The values leave out spin–orbit coupling.", "The remaining notes are on the crystal's structure and ground state.", "r²SCAN can choose the wrong magnetic order, or give one to a crystal that really has none."], "caution": "Some of these results are doubtful; see the notes after them.", "values": {"infrared_active_lines": 45, "strongest_line_cm-1": 341, "its_intensity_km_per_mol": 412, "total_intensity_km_per_mol": 2368, "highest_polar_longitudinal_frequency_cm-1": 410, "lines": [{"frequency_cm-1": 64, "symmetry": "A″ (∥ b)", "relative_intensity": 0, "raman_active": true, "kinetic_energy": "Sn 60%, S 34%"}, {"frequency_cm-1": 67, "symmetry": "A′ (⊥ b)", "relative_intensity": 0, "raman_active": true, "kinetic_energy": "Sn 50%, S 31%, Co 17%"}, {"frequency_cm-1": 75, "symmetry": "A″ (∥ b)", "relative_intensity": 0, "raman_active": true, "kinetic_energy": "S 38%, Sn 34%, Co 25%"}, {"frequency_cm-1": 83, "symmetry": "A″ (∥ b)", "relative_intensity": 0, "raman_active": true, "kinetic_energy": "S 37%, Sn 30%, Co 30%"}, {"frequency_cm-1": 107, "symmetry": "A′ (⊥ b)", "relative_intensity": 1, "raman_active": true, "kinetic_energy": "S 49%, Sn 24%, Co 19%"}, {"frequency_cm-1": 111, "symmetry": "A″ (∥ b)", "relative_intensity": 0, "raman_active": true, "kinetic_energy": "S 44%, Co 41%"}, {"frequency_cm-1": 111, "symmetry": "A′ (⊥ b)", "relative_intensity": 0, "raman_active": true, "kinetic_energy": "S 45%, Co 25%, Sn 23%"}, {"frequency_cm-1": 121, "symmetry": "A′ (⊥ b)", "relative_intensity": 0, "raman_active": true, "kinetic_energy": "S 65%, Co 20%"}, {"frequency_cm-1": 131, "symmetry": "A″ (∥ b)", "relative_intensity": 0, "raman_active": true, "kinetic_energy": "S 75%"}, {"frequency_cm-1": 133, "symmetry": "A′ (⊥ b)", "relative_intensity": 4, "raman_active": true, "kinetic_energy": "Sn 40%, Co 33%, S 24%"}, {"frequency_cm-1": 138, "symmetry": "A″ (∥ b)", "relative_intensity": 6, "raman_active": true, "kinetic_energy": "S 66%, Sn 19%"}, {"frequency_cm-1": 141, "symmetry": "A″ (∥ b)", "relative_intensity": 1, "raman_active": true, "kinetic_energy": "S 37%, Sn 29%, Co 27%"}, {"frequency_cm-1": 152, "symmetry": "A′ (⊥ b)", "relative_intensity": 3, "raman_active": true, "kinetic_energy": "S 57%, Co 22%"}, {"frequency_cm-1": 153, "symmetry": "A′ (⊥ b)", "relative_intensity": 0, "raman_active": true, "kinetic_energy": "S 69%"}, {"frequency_cm-1": 165, "symmetry": "A″ (∥ b)", "relative_intensity": 0, "raman_active": true, "kinetic_energy": "S 73%"}, {"frequency_cm-1": 180, "symmetry": "A″ (∥ b)", "relative_intensity": 0, "raman_active": true, "kinetic_energy": "S 70%, Co 17%"}, {"frequency_cm-1": 192, "symmetry": "A′ (⊥ b)", "relative_intensity": 0, "raman_active": true, "kinetic_energy": "S 95%"}, {"frequency_cm-1": 243, "symmetry": "A″ (∥ b)", "relative_intensity": 0, "raman_active": true, "kinetic_energy": "S 80%"}, {"frequency_cm-1": 253, "symmetry": "A′ (⊥ b)", "relative_intensity": 0, "raman_active": true, "kinetic_energy": "S 96%"}, {"frequency_cm-1": 278, "symmetry": "A″ (∥ b)", "relative_intensity": 0, "raman_active": true, "kinetic_energy": "S 54%, Co 32%"}, {"frequency_cm-1": 283, "symmetry": "A′ (⊥ b)", "relative_intensity": 5, "raman_active": true, "kinetic_energy": "S 43%, Co 33%, Li 15%", "motion": "stretches Co–S"}, {"frequency_cm-1": 285, "symmetry": "A′ (⊥ b)", "relative_intensity": 9, "raman_active": true, "kinetic_energy": "S 55%, Co 28%", "motion": "stretches Co–S"}, {"frequency_cm-1": 287, "symmetry": "A′ (⊥ b)", "relative_intensity": 6, "raman_active": true, "kinetic_energy": "Co 36%, S 36%, Li 22%", "motion": "stretches Co–S"}, {"frequency_cm-1": 299, "symmetry": "A″ (∥ b)", "relative_intensity": 0, "raman_active": true, "kinetic_energy": "S 60%, Co 33%", "motion": "stretches Co–S"}, {"frequency_cm-1": 301, "symmetry": "A″ (∥ b)", "relative_intensity": 12, "raman_active": true, "kinetic_energy": "S 65%, Co 27%", "motion": "stretches Co–S"}, {"frequency_cm-1": 327, "symmetry": "A′ (⊥ b)", "relative_intensity": 4, "raman_active": true, "kinetic_energy": "S 93%", "motion": "stretches Sn–S"}, {"frequency_cm-1": 329, "symmetry": "A″ (∥ b)", "relative_intensity": 18, "raman_active": true, "kinetic_energy": "S 68%, Li 21%"}, {"frequency_cm-1": 331, "symmetry": "A′ (⊥ b)", "relative_intensity": 7, "raman_active": true, "kinetic_energy": "Li 52%, S 38%"}, {"frequency_cm-1": 333, "symmetry": "A″ (∥ b)", "relative_intensity": 0, "raman_active": true, "kinetic_energy": "Li 73%, S 25%"}, {"frequency_cm-1": 335, "symmetry": "A′ (⊥ b)", "relative_intensity": 12, "raman_active": true, "kinetic_energy": "Li 65%, S 32%"}, {"frequency_cm-1": 338, "symmetry": "A″ (∥ b)", "relative_intensity": 34, "raman_active": true, "kinetic_energy": "S 50%, Li 39%"}, {"frequency_cm-1": 341, "symmetry": "A′ (⊥ b)", "relative_intensity": 100, "raman_active": true, "kinetic_energy": "Li 58%, S 35%"}, {"frequency_cm-1": 342, "symmetry": "A′ (⊥ b)", "relative_intensity": 43, "raman_active": true, "kinetic_energy": "S 57%, Li 31%", "motion": "stretches Sn–S"}, {"frequency_cm-1": 344, "symmetry": "A″ (∥ b)", "relative_intensity": 3, "raman_active": true, "kinetic_energy": "S 66%, Li 22%", "motion": "stretches Sn–S"}, {"frequency_cm-1": 345, "symmetry": "A″ (∥ b)", "relative_intensity": 17, "raman_active": true, "kinetic_energy": "Li 46%, S 46%"}, {"frequency_cm-1": 346, "symmetry": "A′ (⊥ b)", "relative_intensity": 60, "raman_active": true, "kinetic_energy": "S 65%, Li 25%", "motion": "stretches Sn–S"}, {"frequency_cm-1": 347, "symmetry": "A″ (∥ b)", "relative_intensity": 0, "raman_active": true, "kinetic_energy": "Li 47%, S 46%"}, {"frequency_cm-1": 350, "symmetry": "A′ (⊥ b)", "relative_intensity": 49, "raman_active": true, "kinetic_energy": "S 69%, Li 19%", "motion": "stretches Sn–S"}, {"frequency_cm-1": 353, "symmetry": "A″ (∥ b)", "relative_intensity": 36, "raman_active": true, "kinetic_energy": "Li 81%, S 19%"}, {"frequency_cm-1": 355, "symmetry": "A′ (⊥ b)", "relative_intensity": 23, "raman_active": true, "kinetic_energy": "Li 74%, S 24%"}, {"frequency_cm-1": 358, "symmetry": "A″ (∥ b)", "relative_intensity": 12, "raman_active": true, "kinetic_energy": "S 62%, Li 23%", "motion": "stretches Sn–S"}, {"frequency_cm-1": 363, "symmetry": "A′ (⊥ b)", "relative_intensity": 2, "raman_active": true, "kinetic_energy": "Li 77%, S 22%"}, {"frequency_cm-1": 365, "symmetry": "A″ (∥ b)", "relative_intensity": 43, "raman_active": true, "kinetic_energy": "Li 77%, S 21%"}, {"frequency_cm-1": 369, "symmetry": "A′ (⊥ b)", "relative_intensity": 60, "raman_active": true, "kinetic_energy": "Li 80%, S 19%"}, {"frequency_cm-1": 380, "symmetry": "A″ (∥ b)", "relative_intensity": 0, "raman_active": true, "kinetic_energy": "Li 72%, S 26%"}]}, "structure": {"cell": {"a": 6.365, "b": 6.707, "c": 10.184, "beta": 128.68}, "sites": [["Li", "2a", 0, 0.1628, 0], ["Li", "2a", 0.2536, 0.3359, 0.753], ["Co", "2a", 0.5018, 0.1725, 0.5041], ["Sn", "2a", 0.7454, 0.3282, 0.2501], ["S", "2a", 0.1354, 0.1752, 0.4995], ["S", "2a", 0.3767, 0.3169, 0.2607], ["S", "2a", 0.6195, 0.1504, 0.0041], ["S", "2a", 0.8565, 0.3306, 0.7406]], "relaxed_in": "r²SCAN", "starting_structure": "a measured one from the Crystallography Open Database"}, "ground_state": {"method": "r²SCAN", "program": "dft", "energy_above_hull_meV_per_atom": 0, "magnetic_order": "antiferromagnetic"}, "notes_on_the_results": {"notes": ["Those differ slightly, which adds to the error of any difference between the runs, and can by itself fail a check.", "HSE06 gave no electronic permittivity. The response to a field didn't converge with the k-points of our usual mesh, and no finer one was run. So PBEsol stood in for HSE06, with a U of 3.32 eV on Co. In our tests PBEsol+U's value was 8 to 34% above HSE06's in seven magnets, and 81% in one with a narrow gap, so it doesn't compare well with another crystal's in HSE06.", "The Born charges, as means over directions and each element's atoms, are 1.03 for Li, 1.50 for Co, 3.15 for Sn and −1.67 for S. A line's dipole needn't follow from the mean Born charges, since their principal values run from −2.25 to −1.25 for S.", "The remaining notes are on the crystal's structure and ground state.", "Without a U, the gap in r²SCAN of a compound with moments on an open d shell can be several times too narrow."]}, "run_times": {"this_property": ["r²SCAN finite-difference Γ-point phonons with their ground state (32 atoms, 30 k-points, spin-polarised): 40 min on 16 vCPUs (AMD EPYC).", "r²SCAN single point with Berry-phase polarisation, 97 runs (32 atoms, 50 k-points, spin-polarised): 34 s to 1.9 min each on 16 vCPUs, summing to 1.9 h.", "HSE06 single point (32 atoms, 9 k-points, spin-polarised): 68 s on 16 vCPUs (AMD EPYC).", "HSE06 DFPT permittivity and Born charges with their ground state (32 atoms, 9 k-points, spin-polarised): 2.3 h on 32 vCPUs (AMD EPYC).", "PBEsol+U single point, 3 runs (32 atoms, spin-polarised): from 15 s (18 k-points) to 49 s (60 k-points) on 16 vCPUs (AMD EPYC), summing to 81 s.", "PBEsol+U search for the lowest filling of the orbitals (32 atoms, 9 k-points, spin-polarised, light settings): 69 s on 4 vCPUs (AMD EPYC).", "PBEsol+U single point with band energies, 2 runs (32 atoms, 60 k-points, spin-polarised): 76 s (bands at 29 k-points) and 1.7 min (bands at 61 k-points) on 16 vCPUs (AMD EPYC).", "PBEsol+U DFPT permittivity and Born charges with their ground state (32 atoms, 9 k-points, spin-polarised): 7.2 min on 16 vCPUs (AMD EPYC).", "PBEsol+U DFPT permittivity and Born charges with their ground state (32 atoms, 30 k-points, further k-points of its own for the field's response, spin-polarised): 5.5 min on 16 vCPUs (AMD EPYC).", "Together these used 120 vCPU-hours."]}}